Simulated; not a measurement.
{"formula": "SrCu2SiSe4", "space_group": "I222", "property": "phonon spectrum", "method": {"name": "harmonic phonons by finite displacements in r²SCAN", "program": "Our DFT code for the forces and phonopy 4.13 for the interpolation, with our own scripts for the force constants and sums", "known_error": "In our tests of r²SCAN, 11 of 136 crystals with a measured structure had an imaginary mode, and in 7 crystals whose lowest mode was at 20i to 73i cm⁻¹, VASP's lay within 9 cm⁻¹ of it."}, "notes": ["The force constants are from frozen waves at 5 distinct wavevectors, on a superlattice that is at least 12 Å across.", "The LO–TO splitting is from Born charges and ε∞ found by perturbation theory in our DFT code with r²SCAN.", "The optical frequencies at Γ are without the shift of the longitudinal modes.", "The zone's boundary is listed only where a wave doubles the cell.", "The dispersion's lines are in the reciprocal axes of the conventional cell, and run from Γ up to the wave that doubles the primitive cell. A point with * is interpolated, which is least sure for the lowest branches, and can make a real mode imaginary. At ζ = 0 the longitudinal modes have their shift for that direction. A mode with * that lies below the lowest calculated one may be the interpolation's own error.", "A negative frequency is an imaginary one.", "Wavevectors q are in the reciprocal axes of the conventional cell.", "The remaining notes are on the crystal's structure and ground state.", "r²SCAN puts Cu's and Ag's filled d levels too high, so such a compound's gap is typically 0.6 to 1.1 eV too narrow, and can close."], "caution": "Some of these results are doubtful; see the notes after them.", "values": {"has_imaginary_modes": true, "most_imaginary_frequency_cm-1": -46, "most_imaginary_at": "q = (0, 0, 1)", "highest_frequency_cm-1": 427, "optical_frequencies_at_gamma_cm-1": [-38, -31, 50, 51, 59, 95, 106, 111, 112, 120, 125, 150, 156, 170, 172, 217, 261, 263, 397, 408, 409], "highest_longitudinal_frequency_at_gamma_cm-1": 424, "frequencies_at_zone_boundary_cm-1": {"q = (0, 0, 1)": [-46, -21, 39, 56, 74, 80, 80, 86, 92, 96, 101, 110, 119, 130, 132, 147, 160, 183, 222, 262, 262, 410, 424, 427], "q = (0, 1/2, 1/2)": [-39, -27, 40, 44, 47, 62, 65, 87, 95, 100, 101, 114, 116, 136, 147, 147, 167, 177, 219, 262, 262, 405, 412, 422], "q = (1/2, 0, 1/2)": [-35, -32, 43, 47, 62, 68, 78, 78, 85, 92, 101, 104, 108, 133, 134, 158, 174, 180, 220, 259, 264, 408, 418, 421], "q = (1/2, 1/2, 0)": [-33, -28, 44, 48, 48, 62, 81, 83, 89, 93, 97, 105, 114, 130, 133, 157, 173, 182, 218, 259, 264, 410, 418, 418]}, "dispersion_cm-1": {"(ζ, 0, 0)": {"ζ = 0": [-32, -31, 0, 0, 0, 50, 54, 59, 95, 106, 111, 120, 123, 125, 150, 156, 170, 172, 217, 263, 265, 408, 409, 416], "ζ = 1/4*": [-33, -28, 28, 34, 50, 51, 63, 67, 96, 97, 108, 111, 120, 126, 131, 162, 173, 176, 219, 261, 265, 411, 412, 415], "ζ = 1/2*": [-35, -32, 42, 50, 60, 67, 70, 77, 91, 91, 99, 101, 119, 124, 136, 160, 176, 177, 220, 259, 265, 413, 418, 418], "ζ = 3/4*": [-43, -26, 41, 54, 58, 75, 79, 87, 90, 91, 96, 109, 116, 128, 146, 148, 167, 183, 219, 260, 264, 411, 422, 424], "ζ = 1": [-46, -21, 39, 56, 74, 80, 80, 86, 92, 96, 101, 110, 119, 130, 132, 147, 160, 183, 222, 262, 262, 410, 424, 427]}, "(0, ζ, 0)": {"ζ = 0": [-38, 0, 0, 0, 18, 50, 51, 70, 95, 106, 112, 116, 120, 137, 150, 156, 170, 172, 217, 261, 265, 397, 408, 421], "ζ = 1/4*": [-38, -15, 23, 27, 38, 50, 55, 70, 95, 101, 108, 114, 121, 137, 149, 153, 171, 172, 217, 261, 264, 399, 411, 420], "ζ = 1/2*": [-35, -35, 34, 46, 59, 65, 65, 77, 93, 94, 100, 116, 119, 136, 143, 150, 167, 177, 219, 262, 264, 404, 417, 421], "ζ = 3/4*": [-44, -27, 38, 54, 71, 72, 77, 86, 91, 96, 98, 113, 118, 132, 135, 148, 162, 182, 221, 262, 263, 409, 423, 424], "ζ = 1": [-46, -21, 39, 56, 74, 80, 80, 86, 92, 96, 101, 110, 119, 130, 132, 147, 160, 183, 222, 262, 262, 410, 424, 427]}, "(0, 0, ζ)": {"ζ = 0": [-38, -31, 0, 0, 0, 51, 53, 59, 95, 111, 112, 120, 121, 125, 150, 159, 170, 181, 217, 261, 263, 397, 409, 424], "ζ = 1/4*": [-42, -26, 17, 27, 30, 55, 56, 63, 95, 107, 108, 113, 122, 131, 150, 155, 171, 180, 218, 261, 263, 400, 411, 423], "ζ = 1/2*": [-46, -19, 36, 38, 51, 67, 73, 73, 91, 98, 103, 110, 119, 133, 147, 150, 168, 181, 220, 262, 263, 405, 416, 423], "ζ = 2/3*": [-47, -19, 39, 46, 61, 74, 80, 81, 93, 97, 99, 104, 119, 132, 141, 149, 164, 182, 221, 262, 262, 408, 420, 424], "ζ = 3/4*": [-47, -20, 39, 50, 65, 78, 81, 82, 96, 98, 99, 102, 119, 131, 138, 148, 162, 183, 222, 262, 262, 409, 422, 425], "ζ = 1": [-46, -21, 39, 56, 74, 80, 80, 86, 92, 96, 101, 110, 119, 130, 132, 147, 160, 183, 222, 262, 262, 410, 424, 427]}}, "density_of_states": {"bin_width_cm-1": 25, "percent_of_modes": [0, 7, 13, 15, 11, 9, 8, 4, 4, 0, 8, 0, 0, 0, 0, 0, 12, 0], "percent_imaginary": 8.3}, "mean_frequency_cm-1": null, "zero_point_energy_meV_per_atom": null, "vibrational_entropy_J_per_K_mol_atoms": null, "isochoric_heat_capacity_J_per_K_mol_atoms": null}, "structure": {"cell": {"a": 6.501, "b": 7.235, "c": 8.02}, "sites": [["Sr", "2a", 0, 0, 0], ["Cu", "4j", 0, 0.5, 0.1636], ["Si", "2c", 0, 0, 0.5], ["Se", "8k", 0.2045, 0.1816, 0.6646]], "relaxed_in": "r²SCAN", "starting_structure": "a calculated one, made by putting other elements into a structure from the Materials Project or the Crystallography Open Database and relaxing it with the learned potential PET-OMat"}, "ground_state": {"method": "r²SCAN", "program": "our DFT code", "energy_above_hull_meV_per_atom": 45, "magnetic_order": "none"}, "notes_on_the_results": {"notes": ["There are imaginary modes at 5 of the 5 wavevectors that were calculated. The lowest calculated mode is 46i cm⁻¹ at the zone-boundary point q = (0, 0, 1). It has 94% of its kinetic energy on Cu. Cu moves furthest. So the crystal would distort at 0 K, unless zero-point motion prevents it. Heat can make such a structure stable, which harmonic phonons can't show.", "The sums over the modes don't count as values, since they need every mode to be real. With every imaginary mode, which is 8.3% of all, taken as a real one of the same size, the sums over the zone give a mean frequency of 154 cm⁻¹, a zero-point energy of 28.6 meV per atom, and at 298 K an entropy of 40.3 and a heat capacity of 23.3 J/(K·mol of atoms). The lowest gap in the spectrum runs from 184 to 217 cm⁻¹.", "The remaining notes are on the crystal's structure and ground state.", "Another structure of this formula, one from our own calculations in space group Ama2, lies 42 meV per atom below the crystal."]}, "run_times": {"this_property": ["Our DFT code, r²SCAN single point (8 atoms, 360 k-points): 26 s on 4 vCPUs (AMD EPYC).", "Our DFT code, r²SCAN single point, 57 runs: from 17 s (8 atoms, 360 k-points) to 59 s (16 atoms, 180 k-points) on 16 vCPUs (AMD EPYC), summing to 36 min.", "Our DFT code, r²SCAN DFPT permittivity and Born charges with their ground state (8 atoms, 6×6×6 k-mesh, 9×9×9 k-mesh for the density and further k-points of its own for the field's response): 84 s on 16 vCPUs (AMD EPYC).", "phonopy, phonon spectrum and thermal properties from given force constants (8 atoms): 4 s on 4 vCPUs (AMD EPYC).", "phonopy, phonon density of states from given force constants (8 atoms): 3 s on 4 vCPUs (AMD EPYC).", "phonopy, phonon dispersion from given force constants (8 atoms): 2 s on 4 vCPUs (AMD EPYC).", "Together these used 9.9 vCPU-hours."]}}